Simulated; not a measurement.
{"formula": "Cs3Ag2BaBr9", "space_group": "P-3m1", "property": "orbital make-up of the electronic states", "method": {"name": "r²SCAN+rVV10, with Löwdin's projections of the states", "program": "our DFT code", "known_error": "In our tests on 61 crystals, our DFT code and VASP agreed within 0.05 eV on a centre and 1 point on a share nine times in ten, but another choice of orbitals often changes a share by 10 to 60% of itself, and typically moves a centre by 0.1 eV, or by 0.3 for an early metal's d and 0.7 for a metal's p."}, "notes": ["Our DFT code projects the states on free atoms' orbitals, made orthogonal by Löwdin's method, and our own script averages over energy, so counts and shares are approximate.", "A shell's centre is the mean energy of the middle 80% of its filled states, over all its element's atoms, and its marks are the means around their 10% and 90% points. Its count includes its share of the bonds, so a formally empty shell has one too.", "Energies are from the Fermi level, and states are counted down to −12 eV, or −17 for Cs 5p, Ba 5p and Br 4p. A shell may have gaps between its marks, so its centre is a mean and needn't be a level. Weight in a distant band can pull a mark far out, and the centre too.", "Densities of states are of both spins, and are converged to about 5%, except beside narrow peaks and in dips. Those at the Fermi level are averaged over about 0.1 eV, so beside a steep edge they take in its tail.", "The empty d shell of Cs isn't projected on, though those of Ca, Sr and Ba are. So the other atoms' figures take in part of that weight, and can read up to about a fifth higher than they would beside one of those three.", "The rest of the states lies in shells that aren't named, such as most elements' outer s, or in no orbital, as between the atoms. Most metals' empty p shells aren't projected on, so their neighbours' counts and shares take in part of that weight.", "The empty d shell of Ba is projected on for the shares, and not for the counts.", "The d shell of Ba is wide enough to take in part of the neighbours' states, so its weight at the Fermi level can be too high.", "These states are calculated without spin–orbit coupling, which would split Ba 5p, Br 4p and Cs 5p."], "caution": "The crystal's structure or ground state is in some doubt; see the notes after the results.", "structure": {"cell": {"a": 7.853, "c": 10.061}, "sites": [["Cs", "1a", 0, 0, 0], ["Cs", "2d", "1/3", "2/3", 0.3071], ["Ag", "2d", "1/3", "2/3", 0.8542], ["Ba", "1b", 0, 0, 0.5], ["Br", "3e", 0.5, 0, 0], ["Br", "6i", 0.1743, 0.8257, 0.6949]], "relaxed_in": "r²SCAN+rVV10", "starting_structure": "a calculated one from the Alexandria database"}, "values": {"filled_shells": {"Cs 5p": {"electrons_per_atom": 6.0, "centre_eV": -7.41, "lower_mark_eV": -7.5, "upper_mark_eV": -7.2}, "Ag 4d": {"electrons_per_atom": 9.6, "centre_eV": -3.68, "lower_mark_eV": -4.7, "upper_mark_eV": -1.5}, "Ba 5p": {"electrons_per_atom": 6.0, "centre_eV": -11.75, "lower_mark_eV": -12.8, "upper_mark_eV": -11.3}, "Br 4p": {"electrons_per_atom": 5.6, "centre_eV": -1.87, "lower_mark_eV": -3.9, "upper_mark_eV": -0.9}}, "states_at_the_fermi_level_per_eV_per_atom": 0.3, "mean_states_per_eV_per_atom_in_ranges_from_the_fermi_level": {"−1.5 to 0 eV": 0.97, "−0.3 to 0 eV": 0.16, "0 to 0.3 eV": 0.44, "0 to 1.5 eV": 0.089}, "shares_at_the_fermi_level_percent": {"Br 4p": 67, "Ag 4d": 28, "Ba 5d": 2, "the rest": 3}, "states_at_the_fermi_level_per_eV_per_atom_of_its_element": {"Ag 4d": 0.64, "Ba 5d": 0.097, "Br 4p": 0.34}}, "ground_state": {"method": "r²SCAN+rVV10", "program": "our DFT code", "energy_above_hull_meV_per_atom": 84, "magnetic_order": "none"}, "notes_on_the_results": {"notes": ["Within 1.5 eV of the Fermi level the density of states, per eV and atom and averaged over about 0.1 eV, is highest (2.71) at the lower end of that range. Within 1.5 eV of the Fermi level it is lowest (0.000) at the upper end of that range.", "The remaining notes are on the crystal's structure and ground state.", "The ground state's Fermi level lies about 0.3 eV below a gap of about 3.3 eV, with 2 holes between them for every 15 atoms.", "By the formula's charges, there are holes on its Ag or its anions, which r²SCAN+rVV10 may spread too far. So the real crystal may have moments or a gap, as most other salts with such holes do in our calculations."]}, "run_times": {"this_property": ["Our DFT code, r²SCAN+rVV10 single point with density of states, 2 runs (15 atoms, 100 k-points, 700-point k-mesh for the density of states): 38 to 62 s each on 16 vCPUs (Intel Xeon).", "Of these, the runs added for the analysis of the shells (methods run: r²SCAN+rVV10) used 17 vCPU-minutes.", "Of these, the runs added for the analysis of the Fermi level (methods run: r²SCAN+rVV10) used 10 vCPU-minutes.", "A calculation may also rest on runs that weren't added for it."]}}